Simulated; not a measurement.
{"material": "amorphous Fe₇₄P₁₈B₈", "nominal_atomic_percent": {"B": 8.0, "Fe": 74.0, "P": 18.0}, "how_its_cells_were_made": "The learned potential PET-OMat-S 1.0 cooled 4 melts of about 100 atoms (starting temperature 2400 to 2500 K) at 65 to 68 K/ps, with its pressure corrected to DFT's, to 45% of their starting temperature, and then to 300 K in a few ps. VASP, in r²SCAN at one k-point, with collinear spin from a ferromagnetic start, then relaxed each glass's atoms and volume at 0 K. So fast a quench leaves more disorder than a real glass has, and the composition may really crystallise or unmix.", "cell": "Number 1 of 4. One cell's values scatter about the glass's.", "atoms_in_the_cell": {"B": 8, "Fe": 74, "P": 18}, "structure": {"method": "A learned potential's quench, relaxed in r²SCAN by VASP.", "cubic_cell_side_angstrom": 10.409, "positions_angstrom": {"B": [[6.01, 6.49, 3.47], [8.31, 6.14, 0.2], [4.19, 9.83, 9.44], [0.05, 3.33, 3.87], [3.76, 7.44, 0.88], [6.2, 4.64, 8.45], [4.14, 7.18, 6.96], [1.76, 6.0, 4.5]], "Fe": [[4.9, 3.42, 7.31], [5.67, 6.57, 1.36], [10.01, 0.08, 6.78], [8.92, 8.21, 6.51], [5.37, 8.99, 0.66], [0.33, 7.73, 4.1], [2.2, 0.51, 6.69], [6.77, 8.29, 3.04], [2.18, 0.82, 2.13], [2.1, 6.93, 2.51], [4.01, 6.04, 3.97], [0.01, 5.34, 3.41], [5.58, 5.72, 6.82], [0.75, 3.06, 1.82], [7.68, 0.42, 6.15], [6.33, 8.0, 7.36], [3.05, 5.38, 6.18], [8.45, 3.37, 3.06], [8.5, 7.5, 8.99], [3.54, 5.44, 1.21], [5.03, 0.56, 6.0], [9.17, 9.98, 10.23], [6.17, 10.06, 8.78], [2.14, 1.4, 10.03], [3.47, 10.22, 4.5], [8.52, 2.12, 0.71], [1.85, 4.15, 10.05], [5.1, 7.87, 5.13], [6.48, 2.45, 9.52], [10.14, 5.75, 9.36], [4.33, 8.2, 2.84], [3.88, 5.35, 8.68], [8.59, 1.68, 8.31], [2.8, 9.24, 0.71], [10.34, 2.81, 9.62], [6.04, 0.0, 3.87], [3.3, 2.43, 5.8], [6.27, 2.55, 5.01], [9.97, 1.35, 3.07], [2.63, 7.86, 5.17], [4.07, 1.16, 8.19], [9.4, 4.51, 1.01], [7.84, 5.88, 2.49], [8.08, 4.32, 9.37], [9.84, 4.07, 7.49], [9.51, 2.12, 5.45], [8.95, 9.69, 4.37], [4.05, 9.21, 7.25], [8.07, 10.23, 2.13], [6.64, 5.02, 4.84], [8.98, 4.53, 5.13], [4.58, 1.02, 0.31], [2.43, 4.22, 3.49], [8.26, 6.85, 4.67], [7.44, 3.57, 7.03], [2.22, 7.4, 7.64], [8.06, 5.91, 7.13], [0.21, 8.59, 8.41], [4.31, 7.72, 9.22], [1.99, 6.83, 10.06], [0.22, 6.28, 6.14], [4.27, 2.08, 3.53], [1.06, 3.97, 5.63], [1.68, 1.99, 4.15], [6.28, 1.94, 2.05], [0.89, 10.21, 4.61], [3.28, 3.03, 1.49], [5.41, 4.35, 2.76], [5.33, 4.35, 0.01], [6.38, 6.47, 9.38], [0.15, 9.48, 2.08], [2.31, 3.13, 7.88], [7.64, 8.08, 0.74], [9.96, 6.95, 1.14]], "P": [[4.4, 0.08, 2.29], [7.15, 3.99, 1.19], [6.96, 0.44, 0.31], [3.85, 2.97, 9.57], [0.64, 8.58, 0.15], [7.04, 8.84, 5.33], [1.52, 5.26, 7.95], [0.46, 2.0, 7.38], [1.13, 5.3, 1.37], [4.52, 4.07, 4.94], [8.39, 9.63, 8.15], [7.85, 1.32, 3.93], [0.76, 8.62, 6.24], [2.11, 9.06, 3.09], [2.34, 9.51, 8.79], [0.18, 1.04, 0.84], [6.32, 1.61, 7.44], [8.93, 8.01, 2.73]]}}, "density": {"method": "The volume that VASP's r²SCAN gave after the learned potential's quench.", "known_error": "Against 31 measured amorphous metals it was 3% high on average, and its root-mean-square error in a change was 9%.", "g_per_cm3": 7.03}}